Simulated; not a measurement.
{"material": "amorphous SiO₂/largely crystalline HfO₂ with an oxide layer of 50% Lu and 50% Y", "family": "dipole layers between amorphous silica and largely crystalline hafnia", "design": {"dopant": "Lu", "codopant": "Y", "share": 50}, "added_cations_1e14_per_cm2": {"Lu": 3.63, "Y": 3.63}, "method": "Learned potentials made this structure. NEP89 quenched the two films, and PET-MAD relaxed them, and then, with every mass set to 25 u, melted the middle of the stack at 5000 K, held it at 3200 K for 4.5 ps, cooled it to 1400 K in 9 ps and then to 100 K, and relaxed it. r²SCAN at 500 eV (PAW, Γ point, dipole correction) then relaxed it for up to 12 steps, towards 0.12 eV/Å. Atoms tagged 0 stayed where the potentials put them, and those tagged 2 moved as one body. The undoped stacks' and crystalline oxides' values were calculated beforehand in the DFT code, with the same PAW files. A threshold shift is the vacuum step of a blank, which is the same stack with a layer of HfO₂, less this stack's.", "check_against_measurements": "This method missed its check: for six elements, differences between mean shifts were 0.32 V off, where 0.25 was allowed and predicting no change gives 0.44. That supports a large change's direction, and not its size. The other quantities are unchecked. No measured shift was compared for Lu. Measured with Y alone, in other stacks: −0.14 V for 0.1 nm of its oxide, and −0.22 V for 0.7 nm (Zheng et al., IEEE Transactions on Electron Devices, 2022).", "limits": "There is no silicon channel, gate metal or fixed charge, and the layer was put at the interface by hand. The potentials have no explicit long-range electrostatics. PET-MAD's energies favour large dipoles more than r²SCAN's do, so it probably exaggerates differences between layers. The slab's free faces can set its gap. The melt's height is fixed by an assumed volume for each oxide, which the added thickness mostly repeats.", "note": "This is one small glass. Its step scatters from glass to glass by 0.6 to 1.2 V, depending on the layer, so only the mean of many is a prediction. A state's shares are as the DFT code divides it among the atoms, and another division would give other shares.", "zero_of_the_shifts": "The blank only adds HfO₂ to HfO₂, which should shift nothing, yet its vacuum step lies 0.26 ± 0.05 V from that of the stack with no layer, for an unknown cause. So the zero of these shifts is unsure by about that much, and those from the blank were mostly more negative than the measured ones.", "threshold_shift_of_all_cells_V": {"mean": -0.373, "standard_error": 0.077, "cells": 128, "mean_from_the_stack_with_no_layer": -0.108}, "r2SCAN": {"vacuum_step_hafnia_less_silica_eV": 0.071, "slab_gap_eV": 4.321, "highest_filled_state_shares": {"Si": 0.0, "O": 0.93, "Hf": 0.07, "Lu": 0.0, "Y": 0.0}, "lowest_empty_state_shares": {"Si": 0.01, "O": 0.45, "Hf": 0.49, "Lu": 0.04, "Y": 0.01}, "threshold_shift_V": -0.468, "largest_force_left_eV_per_angstrom": 0.097, "dopants": {"Lu": {"effective_coordination_number": 5.41, "oxygen_bond_angstrom": 2.192, "share_of_its_oxygens_on_Si": 0.35, "share_of_its_oxygens_on_Hf": 0.75}, "Y": {"effective_coordination_number": 6.25, "oxygen_bond_angstrom": 2.321, "share_of_its_oxygens_on_Si": 0.6, "share_of_its_oxygens_on_Hf": 0.4}}, "Si_O_Si_bridges": 39, "oxygens_on_one_Si": 18, "O_O_bonds": 0}, "structure_from_the_learned_potentials": {"cell_angstrom": [10.5, 10.5, 30.0], "elements": "Si O O Si Si Si Si O O Si Si O Si O O O O O O Si O O Si O O O O Si O Si O Si O O O O O O Si O O O Si O Si O Si Si O Si O Si Si O O Si O O O O O O O Si O Si O O O O O O O O O O Hf O O O O O O Hf Hf O Hf Hf Hf Hf O Hf O O Hf Hf Hf O O O O O O Hf Hf O O O O O O O Hf O O Hf O O O O O Hf O Hf O O O O O O O Hf O Hf O Hf Hf O O O Hf O Hf Hf Lu O Lu Lu Y O Y O Y O O O Y O O Lu O O O O", "tags": "11100111110010101000110110011010100010101011100001110010100110110111010111121121121111111211121121112122112111212211122121112212122112112111221111111111111111111111", "positions_angstrom": [[3.84, 9.668, 17.89], [4.045, 3.721, 10.983], [3.66, 7.987, 11.433], [3.596, 3.694, 6.564], [5.059, 10.08, 8.384], [7.625, 2.559, 12.318], [0.011, 2.863, 13.442], [1.788, 7.089, 12.865], [7.612, 1.0, 12.82], [2.116, 7.47, 11.322], [6.963, 6.134, 8.151], [6.933, 4.547, 8.442], [10.059, 9.229, 10.749], [4.485, 0.013, 5.173], [3.766, 3.313, 13.503], [4.47, 0.942, 7.687], [4.831, 8.003, 13.986], [0.477, 1.61, 7.831], [4.698, 9.013, 7.236], [1.615, 8.083, 7.022], [0.503, 4.287, 14.023], [10.267, 5.862, 9.275], [4.222, 6.594, 6.516], [0.441, 4.586, 11.532], [7.809, 3.091, 10.806], [10.227, 4.294, 7.173], [6.672, 10.283, 8.55], [4.872, 7.442, 12.418], [4.686, 1.278, 11.864], [5.058, 1.201, 6.17], [8.302, 9.496, 14.74], [3.952, 9.093, 5.772], [10.05, 10.421, 9.656], [4.401, 7.62, 5.236], [2.312, 8.982, 5.813], [0.42, 6.954, 6.95], [4.043, 9.067, 16.411], [8.428, 6.353, 7.448], [4.12, 2.945, 9.499], [5.656, 6.439, 7.259], [0.952, 8.356, 10.625], [4.059, 3.789, 8.111], [3.634, 0.511, 10.847], [3.128, 1.686, 9.813], [7.116, 3.176, 9.317], [4.502, 2.638, 5.72], [7.608, 0.792, 7.651], [0.862, 3.185, 7.648], [8.03, 2.126, 8.523], [7.522, 7.339, 10.986], [6.188, 6.221, 21.858], [0.886, 5.008, 10.078], [9.959, 5.845, 7.689], [2.048, 3.235, 6.548], [8.705, 8.388, 10.618], [10.395, 0.1, 8.084], [6.879, 6.915, 9.549], [1.39, 3.783, 9.074], [3.802, 5.15, 5.915], [4.371, 9.946, 9.843], [8.006, 1.662, 15.323], [8.996, 0.065, 7.222], [2.518, 10.415, 11.853], [4.667, 2.844, 12.275], [0.916, 9.347, 7.823], [7.568, 0.415, 14.371], [5.677, 2.485, 9.539], [6.262, 8.002, 11.796], [6.688, 1.162, 6.335], [2.171, 6.033, 10.467], [2.917, 7.122, 7.431], [6.198, 3.235, 12.802], [4.102, 2.78, 20.525], [9.993, 8.19, 18.122], [1.241, 0.831, 20.552], [6.757, 0.335, 24.827], [9.739, 1.799, 16.5], [1.336, 7.558, 16.638], [8.687, 6.111, 23.187], [10.044, 10.355, 16.903], [4.63, 0.631, 18.112], [9.951, 4.071, 22.445], [1.645, 3.406, 20.151], [7.752, 3.236, 19.178], [7.272, 5.694, 17.124], [0.214, 5.783, 19.799], [1.02, 0.224, 13.129], [5.165, 7.073, 20.242], [0.251, 2.442, 21.578], [5.285, 5.912, 23.696], [9.114, 7.575, 21.005], [5.567, 2.378, 21.933], [1.86, 5.341, 17.884], [3.597, 9.503, 23.655], [2.837, 1.64, 19.322], [10.335, 6.029, 21.86], [7.624, 7.69, 22.48], [8.807, 4.746, 18.084], [3.088, 2.966, 17.902], [2.91, 5.663, 14.902], [6.669, 4.913, 24.67], [9.996, 6.718, 14.949], [0.389, 7.612, 22.95], [5.517, 9.954, 23.636], [0.316, 10.27, 18.856], [4.408, 8.601, 18.976], [7.431, 2.778, 22.737], [6.828, 6.736, 18.915], [3.773, 7.624, 21.505], [1.082, 8.617, 20.109], [2.009, 2.574, 22.571], [3.825, 0.312, 20.734], [2.761, 0.646, 22.399], [6.083, 7.982, 23.807], [6.545, 2.0, 20.132], [8.059, 8.337, 18.978], [0.994, 9.37, 14.651], [6.402, 0.367, 22.019], [4.643, 4.198, 22.673], [9.202, 10.005, 19.997], [3.53, 6.643, 24.198], [3.062, 4.336, 21.388], [0.047, 1.633, 14.565], [9.936, 8.492, 15.898], [8.566, 9.369, 23.098], [9.91, 0.903, 22.542], [5.083, 3.378, 16.188], [8.922, 2.498, 24.776], [4.646, 5.853, 12.604], [1.858, 5.737, 22.164], [4.477, 1.389, 23.223], [0.364, 3.969, 18.614], [0.468, 1.789, 18.275], [8.199, 1.027, 23.657], [0.95, 2.139, 12.38], [10.219, 9.348, 21.811], [8.323, 4.154, 23.872], [3.984, 5.418, 19.75], [2.335, 10.209, 18.218], [8.035, 1.998, 17.732], [2.48, 7.77, 22.954], [1.476, 9.701, 22.703], [4.248, 4.538, 17.788], [1.149, 7.181, 18.721], [6.102, 1.633, 16.666], [6.68, 8.546, 20.709], [1.042, 5.409, 15.823], [8.941, 5.462, 13.612], [2.391, 4.882, 12.682], [0.096, 3.634, 16.602], [6.176, 8.607, 15.786], [6.919, 9.669, 18.072], [2.728, 7.941, 14.869], [6.058, 0.186, 15.014], [6.175, 4.223, 18.378], [7.371, 5.261, 15.091], [5.137, 4.902, 14.605], [7.99, 7.589, 16.741], [8.911, 3.236, 13.108], [5.858, 10.407, 19.934], [10.063, 9.934, 12.199], [5.223, 6.075, 16.638], [9.537, 3.136, 20.06], [8.103, 6.183, 11.919]]}, "structure_after_r2SCAN": {"cell_angstrom": [10.5, 10.5, 30.0], "elements": "Si O O Si Si Si Si O O Si Si O Si O O O O O O Si O O Si O O O O Si O Si O Si O O O O O O Si O O O Si O Si O Si Si O Si O Si Si O O Si O O O O O O O Si O Si O O O O O O O O O O Hf O O O O O O Hf Hf O Hf Hf Hf Hf O Hf O O Hf Hf Hf O O O O O O Hf Hf O O O O O O O Hf O O Hf O O O O O Hf O Hf O O O O O O O Hf O Hf O Hf Hf O O O Hf O Hf Hf Lu O Lu Lu Y O Y O Y O O O Y O O Lu O O O O", "tags": "11100111110010101000110110011010100010101011100001110010100110110111010111121121121111111211121121112122112111212211122121112212122112112111221111111111111111111111", "positions_angstrom": [[3.728, 9.946, 17.733], [4.069, 3.775, 10.964], [3.665, 8.023, 11.313], [3.596, 3.694, 6.564], [5.059, 10.08, 8.384], [7.658, 2.691, 12.263], [0.052, 3.041, 13.308], [1.802, 7.199, 12.804], [7.67, 1.116, 12.682], [2.114, 7.532, 11.25], [6.963, 6.134, 8.151], [6.933, 4.547, 8.442], [10.06, 9.27, 10.735], [4.485, 0.013, 5.173], [3.798, 3.427, 13.498], [4.47, 0.942, 7.687], [4.787, 8.148, 13.878], [0.477, 1.61, 7.831], [4.698, 9.013, 7.236], [1.615, 8.083, 7.022], [0.547, 4.433, 13.965], [10.258, 5.858, 9.273], [4.222, 6.594, 6.516], [0.461, 4.611, 11.522], [7.851, 3.212, 10.756], [10.227, 4.294, 7.173], [6.672, 10.283, 8.55], [4.865, 7.54, 12.336], [4.68, 1.348, 11.883], [5.058, 1.201, 6.17], [8.289, 9.626, 14.614], [3.952, 9.093, 5.772], [10.045, 10.464, 9.648], [4.401, 7.62, 5.236], [2.312, 8.982, 5.813], [0.42, 6.954, 6.95], [3.984, 9.342, 16.259], [8.428, 6.353, 7.448], [4.14, 2.968, 9.506], [5.656, 6.439, 7.259], [0.945, 8.405, 10.556], [4.059, 3.789, 8.111], [3.652, 0.558, 10.86], [3.139, 1.721, 9.818], [7.123, 3.189, 9.301], [4.502, 2.638, 5.72], [7.608, 0.792, 7.651], [0.862, 3.185, 7.648], [8.03, 2.126, 8.523], [7.516, 7.397, 10.957], [6.058, 6.528, 21.708], [0.894, 5.019, 10.065], [9.959, 5.845, 7.689], [2.048, 3.235, 6.548], [8.713, 8.421, 10.584], [10.395, 0.1, 8.084], [6.879, 6.93, 9.535], [1.39, 3.783, 9.074], [3.802, 5.15, 5.915], [4.39, 9.997, 9.853], [7.985, 1.774, 15.185], [8.996, 0.065, 7.222], [2.534, 10.449, 11.858], [4.684, 2.921, 12.274], [0.916, 9.347, 7.823], [7.56, 0.532, 14.226], [5.693, 2.489, 9.545], [6.264, 8.1, 11.73], [6.688, 1.162, 6.335], [2.156, 6.073, 10.429], [2.917, 7.122, 7.431], [6.224, 3.325, 12.756], [3.969, 3.128, 20.341], [9.928, 8.438, 18.02], [1.117, 1.128, 20.419], [6.615, 0.653, 24.68], [9.685, 2.04, 16.363], [1.322, 7.786, 16.567], [8.545, 6.43, 23.04], [9.955, 10.595, 16.794], [4.501, 0.907, 17.965], [9.809, 4.389, 22.298], [1.507, 3.694, 20.005], [7.628, 3.482, 19.064], [7.178, 5.967, 17.091], [0.08, 6.08, 19.691], [1.011, 0.358, 13.079], [5.044, 7.371, 20.107], [0.113, 2.751, 21.45], [5.143, 6.23, 23.549], [8.971, 7.892, 20.858], [5.412, 2.687, 21.769], [1.702, 5.566, 17.807], [3.456, 9.821, 23.508], [2.698, 1.96, 19.139], [10.188, 6.349, 21.729], [7.482, 8.008, 22.333], [8.688, 5.043, 18.053], [3.005, 3.248, 17.71], [2.919, 5.812, 14.856], [6.528, 5.231, 24.523], [9.981, 6.918, 14.898], [0.248, 7.93, 22.803], [5.375, 10.272, 23.489], [0.236, 10.547, 18.736], [4.293, 8.891, 18.829], [7.289, 3.096, 22.59], [6.704, 7.095, 18.786], [3.659, 7.952, 21.372], [0.976, 8.899, 20.009], [1.867, 2.893, 22.424], [3.707, 0.664, 20.595], [2.62, 0.964, 22.252], [5.941, 8.3, 23.66], [6.388, 2.261, 19.958], [7.966, 8.665, 18.837], [0.985, 9.559, 14.612], [6.261, 0.685, 21.872], [4.501, 4.516, 22.526], [9.093, 10.305, 19.843], [3.389, 6.961, 24.051], [2.903, 4.635, 21.259], [0.06, 1.832, 14.471], [9.916, 8.706, 15.829], [8.424, 9.687, 22.951], [9.768, 1.221, 22.395], [5.196, 3.581, 16.206], [8.78, 2.817, 24.629], [4.668, 5.952, 12.545], [1.716, 6.056, 22.017], [4.336, 1.707, 23.076], [0.197, 4.264, 18.498], [0.435, 2.064, 18.121], [8.057, 1.345, 23.51], [0.979, 2.243, 12.282], [10.08, 9.668, 21.686], [8.182, 4.472, 23.724], [3.808, 5.76, 19.622], [2.222, 10.467, 18.058], [7.959, 2.335, 17.557], [2.339, 8.088, 22.807], [1.334, 10.02, 22.556], [4.208, 4.788, 17.727], [1.082, 7.446, 18.643], [6.093, 1.725, 16.555], [6.556, 8.865, 20.57], [1.024, 5.612, 15.748], [8.914, 5.607, 13.638], [2.43, 4.999, 12.666], [-0.108, 3.927, 16.484], [6.111, 8.79, 15.67], [6.821, 10.013, 17.904], [2.705, 8.12, 14.792], [6.033, 0.332, 14.822], [6.079, 4.608, 18.431], [7.314, 5.536, 15.047], [5.134, 5.067, 14.58], [7.925, 7.848, 16.673], [8.927, 3.39, 13.054], [5.708, 10.69, 19.802], [10.082, 9.985, 12.175], [5.135, 6.313, 16.547], [9.404, 3.36, 19.923], [8.074, 6.249, 11.909]]}, "run_times": ["melt and quench of 2 cells with the learned potential PET-MAD, 64 runs (164 atoms): 2,047 to 5,212 s each on 4 vCPUs (AMD EPYC, Intel Xeon).", "r²SCAN relaxation, 128 runs (164 atoms): 135 to 1,045 s each on 16 vCPUs (AMD EPYC, Intel Xeon).", "HSE06 single point, 4 runs (164 atoms): 810 to 1,024 s each on 16 vCPUs (Intel Xeon)."]}